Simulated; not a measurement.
{"formula": "La2I5", "space_group": "P2_1/m", "property": "Bader charges", "method": {"name": "r²SCAN+rVV10, with Bader's analysis of the density", "program": "our DFT code", "known_error": "In our tests on over 100 crystals, our DFT code's and VASP's mean charges of an element differed by 0.01 e in the median, and by about 0.3 e at most, in perchlorates, where our DFT code's match a calculation with all the electrons."}, "notes": ["A Bader charge is not an oxidation state: in a salt it's usually smaller, and in an alloy it also counts how the atoms share the space.", "Our own script averages the atoms' charges, and gives any maximum of the density on a bond between two like atoms of a non-metal or metalloid to those atoms.", "The values leave out spin–orbit coupling.", "The remaining notes are on the crystal's structure and ground state.", "r²SCAN+rVV10 can choose the wrong magnetic order, or give one to a crystal that really has none."], "caution": "The crystal's structure or ground state is in some doubt; see the notes after the results.", "values": {"mean_charges_e": {"La": 1.66, "I": -0.66}, "mean_basin_volumes_Å3": {"La": 25.0, "I": 45.3}}, "structure": {"cell": {"a": 8.665, "b": 4.431, "c": 14.588, "beta": 90.15}, "sites": [["La", "2e", 0.0797, 0.25, 0.3416], ["La", "2e", 0.5867, 0.25, 0.8415], ["I", "2e", 0.1424, 0.25, 0.1193], ["I", "2e", 0.1632, 0.25, 0.7264], ["I", "2e", 0.4535, 0.25, 0.321], ["I", "2e", 0.6498, 0.25, 0.0711], ["I", "2e", 0.8053, 0.25, 0.5085]], "relaxed_in": "r²SCAN+rVV10", "starting_structure": "a measured one from the Crystallography Open Database"}, "ground_state": {"method": "r²SCAN+rVV10", "program": "our DFT code", "energy_above_hull_meV_per_atom": 0, "magnetic_order": "antiferromagnetic", "kind_of_order_is_decided_in_this_method": false}, "notes_on_the_results": {"notes": ["The remaining notes are on the crystal's structure and ground state.", "The magnetic order is undecided, since the lowest states are too close to rank with confidence.", "The gap depends on the order: in r²SCAN+rVV10 and on the same k-points, another state, with a net moment of 1.0 μB per formula unit, has a gap that is 0.19 eV narrower.", "In r²SCAN+rVV10, a gap as narrow as this crystal's is often half the real one, or less."]}, "run_times": {"this_property": ["Our DFT code, r²SCAN+rVV10 single point with Bader charges (28 atoms, 40 k-points, spin-polarised): 2.0 min on 16 vCPUs (AMD EPYC)."]}}